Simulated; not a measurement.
{"formula": "PdPt6Zn5", "space_group": "Immm", "property": "orbital make-up of the electronic states", "method": {"name": "r²SCAN, with Löwdin's projections of the states", "program": "our DFT code", "known_error": "In our tests on 61 crystals, our DFT code and VASP agreed within 0.05 eV on a centre and 1 point on a share nine times in ten, but another choice of orbitals often changes a share by 10 to 60% of itself, and typically moves a centre by 0.1 eV, or by 0.3 for an early metal's d and 0.7 for a metal's p."}, "notes": ["Our DFT code projects the states on free atoms' orbitals, made orthogonal by Löwdin's method, and our own script averages over energy, so counts and shares are approximate.", "A shell's centre is the mean energy of the middle 80% of its filled states, over all its element's atoms, and its marks are the means around their 10% and 90% points. Its count includes its share of the bonds, so a formally empty shell has one too.", "In our tests against measurement (in arXiv:1505.05245 and arXiv:2007.11150), r²SCAN put the d states of Zn and Cd 1.6 to 3.2 eV too high.", "Energies are from the Fermi level, and states are counted down to −12 eV, or −17 for Zn 3d. A shell may have gaps between its marks, so its centre is a mean and needn't be a level. Weight in a distant band can pull a mark far out, and the centre too.", "Densities of states are of both spins, and are converged to about 5%, except beside narrow peaks and in dips. Those at the Fermi level are averaged over about 0.1 eV, so beside a steep edge they take in its tail.", "The rest of the states lies in shells that aren't named, such as most elements' outer s, or in no orbital, as between the atoms. Most metals' empty p shells aren't projected on, so their neighbours' counts and shares take in part of that weight.", "These states are calculated without spin–orbit coupling, which would split Pt 5d."], "structure": {"cell": {"a": 4.024, "b": 7.176, "c": 11.915}, "sites": [["Pd", "2a", 0, 0, 0], ["Pt", "4h", 0, 0.2312, 0.5], ["Pt", "8l", 0, 0.262, 0.169], ["Zn", "2d", 0.5, 0, 0.5], ["Zn", "4i", 0, 0, 0.3265], ["Zn", "4j", 0.5, 0, 0.155]], "relaxed_in": "r²SCAN", "starting_structure": "a calculated one from the Alexandria database"}, "values": {"filled_shells": {"Pd 4d": {"electrons_per_atom": 9.4, "centre_eV": -2.7, "lower_mark_eV": -5.1, "upper_mark_eV": -0.7}, "Pt 5d": {"electrons_per_atom": 9.3, "centre_eV": -3.13, "lower_mark_eV": -5.8, "upper_mark_eV": -1.2}, "Zn 3d": {"electrons_per_atom": 10.0, "centre_eV": -7.19, "lower_mark_eV": -7.6, "upper_mark_eV": -6.1}}, "states_at_the_fermi_level_per_eV_per_atom": 0.33, "mean_states_per_eV_per_atom_in_ranges_from_the_fermi_level": {"−1.5 to 0 eV": 0.77, "−0.3 to 0 eV": 0.38, "0 to 0.3 eV": 0.3, "0 to 1.5 eV": 0.23}, "shares_at_the_fermi_level_percent": {"Pt 5d": 46, "Pd 4d": 14, "Zn 3d": 1, "the rest": 39}, "states_at_the_fermi_level_per_eV_per_atom_of_its_element": {"Pd 4d": 0.55, "Pt 5d": 0.3, "Zn 3d": 0.01}}, "ground_state": {"method": "r²SCAN", "program": "our DFT code", "energy_above_hull_meV_per_atom": 0, "magnetic_order": "none"}, "notes_on_the_results": {"notes": ["Within 1.5 eV of the Fermi level the density of states, per eV and atom and averaged over about 0.1 eV, is highest (1.49) at the lower end of that range. Within 1.5 eV of the Fermi level it is lowest (0.19) at +1.10 eV."]}, "run_times": {"this_property": ["Our DFT code, r²SCAN single point with density of states (12 atoms, 9×9×9 k-mesh, 17×17×17 k-mesh for the density of states): 2.7 min on 16 vCPUs (AMD EPYC)."]}}